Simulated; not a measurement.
{"formula": "BaAl(BO3)F2", "space_group": "P-62c", "property": "point defect", "of": {"defect": "O vacancy"}, "method": {"name": "r²SCAN supercell at one k-point, searched from several starting structures in PBEsol, corrected for its size, and set against HSE06's band edges", "program": "VASP 6.6.1, with our DFT code for the band edges and the permittivity, and pydefect 0.10.1 for the correction", "known_error": "Seven anion vacancies' levels were 0.6 eV from measured ones on average; formation energies were 0.5 eV off for Schottky and Frenkel pairs, nearly all in halides, and a like calculation of neutral oxygen vacancies was 0.8 eV off."}, "notes": ["Charges from +2 to −4 were calculated, in a supercell of 64 atoms whose images lie 9.8 Å apart. There, at one mean-value k-point, away from Γ, VASP relaxed 16 defect structures with PBEsol, and then, with r²SCAN, the best at each charge that the defect held. A relaxation stops, often at its first step in the second functional, once it is predicted to gain under 4 meV more in the first or 8 meV in the second, and that gain is counted. One that runs out of steps may have up to 50 meV left. The size correction (after Kumagai and Oba) uses a static permittivity of 8.7 to 9.3 by axis.", "The remaining notes are on the crystal's structure and ground state.", "The gap in r²SCAN is typically 20 to 30% too narrow, by our tests."], "caution": "Some of these results are doubtful; see the notes after them.", "values": {"host_band_gap_eV": 8.3, "stable_charges": [2, 0, -1, -2], "further_charges_may_be_stable": true, "transition_levels": [{"charges": "+2/0", "above_valence_band_eV": 3.9, "below_conduction_band_eV": 4.41}, {"charges": "0/-1", "above_valence_band_eV": 7.51, "below_conduction_band_eV": 0.79}, {"charges": "-1/-2", "above_valence_band_eV": 7.86, "below_conduction_band_eV": 0.44}], "formation_energy_with_fermi_level_at_valence_band_top_eV": {"+2": -5.78, "+1": -1.61, "0": 2.01, "-1": 9.52, "-2": 17.39}, "formation_energy_with_fermi_level_in_mid_gap_eV": 2.01, "growth_for_these_energies": {"favours_the_defect": "most", "chemical_potentials_from_elements_at_0_K_eV": {"O": -4.43}, "in_equilibrium_with": ["solid BaF₂ from the Materials Project", "solid Al₂O₃ from the Materials Project", "solid B₆O from the Materials Project"]}, "opposite_growth": {"chemical_potentials_from_elements_at_0_K_eV": {"O": -1.1}, "in_equilibrium_with": ["O₂ gas at 1000 K and 1 bar"], "adds_to_formation_energy_eV": 3.33}, "unpaired_electrons": {"+2": 0, "0": 0, "-1": 1, "-2": 0}, "capture_of_a_carrier": {"charge_before": 1, "captures": "hole", "zero_phonon_line_eV": 4.17, "relaxation_energy_eV": 3.2, "mean_phonon_energy_meV": 76, "huang_rhys_factor": 42.4, "classical_barrier_to_nonradiative_capture_eV": 0.07, "emission_peak_if_radiative_eV": null, "emission_width_at_300_K_eV": null}}, "structure": {"cell": {"a": 4.887, "c": 9.372}, "sites": [["Ba", "2a", 0, 0, 0], ["Al", "2c", "1/3", "2/3", 0.25], ["B", "2d", "2/3", "1/3", 0.25], ["O", "6h", 0.3829, 0.0555, 0.25], ["F", "4f", "1/3", "2/3", 0.0538]], "relaxed_in": "r²SCAN", "starting_structure": "a calculated one from the Materials Project"}, "ground_state": {"method": "r²SCAN", "program": "our DFT code", "energy_above_hull_meV_per_atom": 0, "magnetic_order": "none"}, "notes_on_the_results": {"notes": ["Aligned by the mean electrostatic potential, HSE06's valence-band top lies 0.91 eV below r²SCAN's, and its conduction-band bottom 0.21 eV above r²SCAN's, whose gap is 7.18 eV with the supercell's settings. Unless it is said below, a deep level stays put while those edges move, so its depth changes by that edge's shift.", "The level (+2/0) takes more than one electron at once (negative U), and there the charge +1 lies 0.28 eV higher.", "At a charge of +2, its nearest B (at first 1.37 Å away) moves about 0.35 Å outwards. At a charge of 0, its nearest B (at first 1.37 Å away) moves about 0.25 Å inwards. At a charge of −1, with one unpaired electron and 48% of the atoms' spin on one B, its nearest B (at first 1.37 Å away) moves about 0.3 Å inwards. At a charge of −2, one F atom nearby moves 1.1 Å away from the site, and then has 1 B at 1.56 Å. At a charge of −4, one F atom nearby moves 1.1 Å away from the site, and then has 1 B at 1.56 Å, while one other F atom moves 1.1 Å away from the site.", "At a charge of +1 the defect can capture a hole from the valence-band top, which frees 4.17 eV. The atoms then move, by 4.7 amu^½ Å in mass-weighted distance, and give 3.20 eV to phonons, so the emission peaks at 0.97 eV. Of that relaxation, 0.65 eV is the correction for the cell's size, mostly for the ions' polarisation beyond it. The motion and its forces are only those within the cell. By the forces that set off that motion, the phonons' mean energy is 76 meV, and so the Huang–Rhys factor is 42. That makes the band 1.16 eV wide at half its height in the cold, and 1.22 eV at 300 K. The two states' parabolas cross 0.07 eV up, which is the classical barrier to capture without light. Any error in HSE06's gap passes into these energies. This capture is at the level (+2/+1), 4.17 eV above the valence-band top and 4.13 eV below the conduction-band bottom. That isn't among the levels above, since the state at a charge of +1 misses being stable by 0.28 eV where it comes nearest. In that state, with one unpaired electron and 48% of the atoms' spin on one B, its nearest B (at first 1.37 Å away) moves by under 0.05 Å on average. Stiff modes rule the phonons' mean energy, so the Huang–Rhys factor is a lower bound. By these energies so much of what the capture frees goes to phonons that it would hardly give light, so its peak and width are only for information. The hole is taken from its band's edge, though by this method it first traps itself in this crystal, by 1.19 eV, which would lower the zero-phonon line by as much. In our tests in GaN, this method's emission peaks were 0.15 to 0.9 eV too low.", "At a charge of −4 the defect has more electrons than its kind usually holds. The extra electrons may be trapped on the host's atoms beside it, and no run shows whether they would be lower if trapped far away.", "At a charge of −4, but for the move of the conduction-band bottom to HSE06's, electrons are bound hardly more deeply than in the perfect crystal, if at all, and may lie on the host. So that charge isn't counted. Whether a charge more negative than −2 is stable isn't known, since that turns on an energy that this method can't give.", "These numbers aren't settled, and are only for information. With the Fermi level at the valence-band top, the formation energy came out at 25.31 eV at a charge of −3 and 33.17 eV at −4. Counted from the valence-band top, the runs put the level (−2/−4) at 7.89 eV.", "F₂ and O₂ are taken as no richer than at 1000 K and 1 bar, and all else is at 0 K. With the Fermi level less than 2.89 eV above the valence-band top its energy is below zero, so it would form until it had pushed the Fermi level back.", "By this method, the last electron at a charge of −1 and −2 is bound hardly more deeply, if at all, than one that traps itself in the perfect crystal, which gains 1.10 eV with its self-interaction avoided. So it may belong or pass to the host, and those charges may not be stable. Only the nearest neighbours are listed, so longer bonds may be left out. HSE06 often makes so wide a gap too narrow, by a few tenths of an eV or, in the widest, by over 2 eV, so levels may lie further from one edge or both than is given, and one just inside the true gap may be missed. The edges' error also passes into the formation energies of charged states, and of those with a shallow or localised carrier."]}, "run_times": {"this_property": ["Our DFT code, r²SCAN single point (16 atoms, 75 k-points): 14 s on 4 vCPUs (Intel Xeon).", "Our DFT code, HSE06 single point with band energies (16 atoms, 32 k-points, bands at 2 k-points): 30 s on 16 vCPUs (Intel Xeon).", "Our DFT code, r²SCAN single point with band energies (16 atoms, 108 k-points, bands at 4 k-points): 19 s on 4 vCPUs (Intel Xeon).", "Our DFT code, r²SCAN DFPT Γ-point phonons, permittivity and Born charges with their ground state (16 atoms, 75 k-points, further k-points of its own for the field's response): 27 s on 16 vCPUs (AMD EPYC).", "pydefect, finite-size charge corrections, 22 runs: 1 to 3 s each on 4 vCPUs, summing to 42 s.", "Its runs, timed or not, include those on the perfect crystal, and any on an element, but not those behind its hull of competing phases."]}}